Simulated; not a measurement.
{"formula": "HfNbAl", "space_group": "Imma", "property": "Bader charges", "method": {"name": "r²SCAN, with Bader's analysis of the density", "program": "our DFT code", "known_error": "In our tests on over 100 crystals, our DFT code's and VASP's mean charges of an element differed by 0.01 e in the median, and by about 0.3 e at most, in perchlorates, where our DFT code's match a calculation with all the electrons."}, "notes": ["A Bader charge is not an oxidation state: in a salt it's usually smaller, and in an alloy it also counts how the atoms share the space.", "Our own script averages the atoms' charges, and gives any maximum of the density on a bond between two like atoms of a non-metal or metalloid to those atoms.", "Electrons between the atoms, as in an electride, count as an atom's unless the density has a maximum there.", "The values leave out spin–orbit coupling."], "values": {"mean_charges_e": {"Hf": 1.08, "Nb": -0.63, "Al": -0.45}, "mean_basin_volumes_Å3": {"Hf": 17.6, "Nb": 21.4, "Al": 17.5}}, "structure": {"cell": {"a": 5.291, "b": 5.389, "c": 7.922}, "sites": [["Hf", "4e", 0, 0.25, 0.6213], ["Nb", "4c", 0.25, 0.25, 0.25], ["Al", "4a", 0, 0, 0]], "relaxed_in": "r²SCAN", "starting_structure": "a calculated one from the Alexandria database"}, "ground_state": {"method": "r²SCAN", "program": "our DFT code", "energy_above_hull_meV_per_atom": 59, "magnetic_order": "none"}, "run_times": {"this_property": ["Our DFT code, r²SCAN single point with Bader charges (6 atoms, 784 k-points): 29 s on 4 vCPUs (AMD EPYC)."]}}